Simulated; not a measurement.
{"formula": "Cs3VF6", "space_group": "P2_1/c", "property": "relaxed structure and formation energy", "method": {"name": "r²SCAN+U (U = 1 eV on V)", "program": "dft", "known_error": "On oxides and halides with a U in our tests, it missed measured formation enthalpies by 0.03 eV per atom and volumes by 1% on average. Its competing phases and elements may have used any of our builds. Put on one zero, their energies agreed within 0.13 meV per atom in nine of ten, but about one magnetic run in fifty ended in another state."}, "notes": ["A learned potential took the relaxation's first steps, and DFT finished it. No distortion of lower symmetry was looked for, except any that an order of spins or orbitals brings, so the crystal may be unstable against one.", "The hull is built from a list of measured and predicted phases of these elements, in the same method. Most of those were relaxed by a learned potential and then loosely by DFT, which in a few left the potential's cell as it was.", "The energies of the metals with a U, and of O₂, F₂ and Cl₂, each have a shift that is fitted to measured formation enthalpies.", "In our tests on fluorides of Cr and Co, the method favoured the metal's higher valence by about 0.2 eV per metal atom, which bears on the energy above the hull.", "A label such as Cs1 counts that element's sites, in the structure's order.", "The formation energy is relative to bcc Cs, V's fitted energy and F₂'s fitted energy.", "In our tests on five chlorides and bromides, the gap in r²SCAN with a U was up to 1.5 eV too narrow. We have tested no fluoride, whose gap may be several eV too narrow.", "r²SCAN+U can choose the wrong magnetic order, or give one to a crystal that really has none."], "caution": "Some of these results are doubtful; see the notes after them.", "structure": {"cell": {"a": 6.789, "b": 6.606, "c": 11.457, "beta": 124.44}, "sites": [["Cs", "2a", 0, 0, 0], ["Cs", "4e", 0.2609, 0.017, 0.7547], ["V", "2d", 0.5, 0, 0.5], ["F", "4e", 0.2331, 0.0075, 0.3007], ["F", "4e", 0.325, 0.6913, 0.0391], ["F", "4e", 0.359, 0.225, 0.5393]], "relaxed_in": "r²SCAN+U (U = 1 eV on V)", "before_relaxation": {"source": "a calculated one from the Alexandria database", "space_group": "P2_1/c", "cell": {"a": 6.773, "b": 6.851, "c": 11.677, "beta": 124.7}, "sites": [["Cs", "2a", 0, 0, 0], ["Cs", "4e", 0.258, 0.0288, 0.7503], ["V", "2d", 0.5, 0, 0.5], ["F", "4e", 0.2316, 0.0262, 0.2994], ["F", "4e", 0.2968, 0.6733, 0.0299], ["F", "4e", 0.3777, 0.2329, 0.5446]]}}, "values": {"formation_energy_eV_per_atom": -3.148, "energy_above_hull_meV_per_atom": 0, "band_gap_eV": 1.88, "gap_is_direct": false, "least_direct_gap_eV": 1.9, "density_g_per_cm3": 4.42, "volume_Å3_per_atom": 21.19, "magnetic_order": "ferromagnetic", "kind_of_order_is_decided_in_this_method": false, "net_moment_μB_per_formula_unit": 2.0, "dimensions_of_bonding": 3, "is_polar": false, "nearest_neighbours_Å": {"V–F": 1.95, "Cs–F": 2.85}, "neighbours": {"Cs1": "6 F (2 at 2.85, 2 at 2.86 and 2 at 2.87 Å) [CsF₆ octahedron, angles 85 to 95°]", "Cs2": "10 F at 3.01 to 3.72 Å [2 more F at 3.83 to 3.95 Å]", "V": "6 F at 1.95 Å [VF₆ octahedron]", "F1": "1 V at 1.95 Å and 4 Cs at 2.87 to 3.53 Å", "F2": "1 V at 1.95 Å and 5 Cs (3 at 2.85 to 3.11 and 2 at 3.65 to 3.72 Å)", "F3": "1 V at 1.95 Å and 4 Cs at 2.86 to 3.39 Å"}, "shortest_distances_of_other_pairs_Å": {"Cs–V": 3.94, "Cs–Cs": 4.0}, "lowest_mixture_of_other_formulas": [{"formula": "Cs2VF5", "space_group": "P4/mmm", "share_of_atoms": 0.8, "formation_energy_eV_per_atom": -3.203, "structure_is_by_analogy": true}, {"formula": "CsF", "space_group": "Fm-3m", "share_of_atoms": 0.2, "formation_energy_eV_per_atom": -2.867, "structure_is_from": "the Materials Project"}], "energy_above_that_mixture_meV_per_atom": -12}, "notes_on_the_results": {"notes": ["The lowest orders that were compared lie within 1 meV per magnetic atom of each other, so in this method the crystal would order only below about 10 K, if at all, unless other pairs of spins couple more strongly.", "Another structure of this formula, one from the Materials Project in space group Fm-3m, lies 7 meV per atom above the crystal.", "The magnetic order is undecided, since the lowest states are too close to rank with confidence.", "Occupations of the d shells' natural orbitals, out of 1 for each spin, with U = 1 eV on V: V, majority 0.99 × 2, 0.20 × 2, 0.11 and minority 0.18 × 2, 0.09, 0.07 × 2.", "The electrons with a U may settle in several states, and this is the lowest that a search found in this cell.", "The band gap is indirect, from the zone-boundary point k = (0.5, 0, 0) to Γ. Both edges of the gap belong to the majority spin. The least direct gap within one spin lies at Γ. Here k is in the reciprocal axes of the conventional cell."]}, "run_times": {"relaxation_and_ground_state": ["The learned potential PET-OMat, first guess at the structure, which DFT may not use (20 atoms): 13 s on 4 vCPUs (AMD EPYC).", "r²SCAN+U single point, 9 runs (20 atoms): from 14 s (18 k-points, light settings) to 59 s (24 k-points, spin-polarised) on 4 vCPUs (Intel Xeon), summing to 4.9 min.", "r²SCAN+U single point, 9 runs (spin-polarised): from 11 s (40 atoms, 9 k-points, light settings) to 54 s (40 atoms, 12 k-points, light settings) on 16 vCPUs, summing to 3.9 min.", "r²SCAN+U search for the lowest filling of the orbitals, 2 runs (20 atoms, 8 k-points, spin-polarised, light settings): 32 s to 8.3 min each on 4 vCPUs (Intel Xeon).", "r²SCAN+U relaxation (20 atoms, 24 k-points, spin-polarised, 10 steps): 25 s on 16 vCPUs (AMD EPYC).", "r²SCAN+U single point with band energies, 2 runs (20 atoms, 96 k-points, spin-polarised): 28 s (bands at 66 k-points) and 28 s (bands at 25 k-points) on 16 vCPUs (AMD EPYC).", "Together these used 2.3 vCPU-hours."]}}